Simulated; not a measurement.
{"series": "A surface atom desorbs with its end groups (the earlier steps: 1 × HBr on one cation; what leaves with it: Br)", "what_changes": "the surface and its site", "about": "These values are gathered from the members' own records, and the series may have further members that aren't given here. A pair of members is compared in the methods that have both. The methods disagree on it if two put it in opposite orders, each by more than any stated margin, and it's otherwise too close to tell if one is within that margin. Signs are counted likewise. A percentage is null where the mean size is within the margin. Agreement between methods doesn't show that they're right.", "quantities": [{"quantity": "the largest rise on the whole way from the reactants to the products, any desorption included, in eV", "methods_and_checks": ["Plane-wave PAW DFT on slabs in the DFT code, with no zero-point terms. A learned potential proposed the structures, r²SCAN+rVV10 converged them, and any other method is a single point on those. This sort of step hasn't been checked against measurements. Where 17 saddles from the same search were set against experiments, mostly for small molecules on silicon and metals, r²SCAN+rVV10's energy from the gas was off by 0.38 eV on average (70% of their mean size), and too low in 16. RPBE has no dispersion term, so can put a state that dispersion binds, as it does a large adsorbed molecule, far too high. The methods' agreement is therefore also counted without it."], "members": [{"member": "bare GaP(110); Ga", "note": "Its own record lists a doubt.", "r²SCAN+rVV10": 3.33, "HSE06-D3(BJ)": 3.53, "rev-vdW-DF2": 2.65, "RPBE": 2.59}, {"member": "bare GaSb(110); Ga", "r²SCAN+rVV10": 2.22, "HSE06-D3(BJ)": 2.46, "rev-vdW-DF2": 1.57, "RPBE": 1.44}, {"member": "bare InAs(110); In", "r²SCAN+rVV10": 2.71, "HSE06-D3(BJ)": 2.98, "rev-vdW-DF2": 1.94, "RPBE": 1.68}, {"member": "bare InP(110); In", "note": "No path was found."}, {"member": "bare In₀.₅Ga₀.₅As(110); In", "note": "No path was found."}], "agreement": {"margin": 0.03, "all methods but RPBE": {"on_each_member's_sign": {"agree": 3, "disagree": 0}, "on_each_pair's_order": {"agree": 3, "disagree": 0}}, "all methods": {"on_each_member's_sign": {"agree": 3, "disagree": 0}, "on_each_pair's_order": {"agree": 3, "disagree": 0}}, "HSE06-D3(BJ) against r²SCAN+rVV10": {"on_each_member's_sign": {"agree": 3, "disagree": 0}, "on_each_pair's_order": {"agree": 3, "disagree": 0}, "mean_difference": 0.237, "mean_absolute_difference_as_percent_of_the_mean_size": 8.6, "mean_absolute_difference_in_changes_between_members_as_percent_of_their_mean_size": 6.3}, "rev-vdW-DF2 against r²SCAN+rVV10": {"on_each_member's_sign": {"agree": 3, "disagree": 0}, "on_each_pair's_order": {"agree": 3, "disagree": 0}, "mean_difference": -0.7, "mean_absolute_difference_as_percent_of_the_mean_size": 25.4, "mean_absolute_difference_in_changes_between_members_as_percent_of_their_mean_size": 10.8}, "RPBE against r²SCAN+rVV10": {"on_each_member's_sign": {"agree": 3, "disagree": 0}, "on_each_pair's_order": {"agree": 3, "disagree": 0}, "mean_difference": -0.85, "mean_absolute_difference_as_percent_of_the_mean_size": 30.9, "mean_absolute_difference_in_changes_between_members_as_percent_of_their_mean_size": 26.1}}}, {"quantity": "the reaction energy, in eV", "methods_and_checks": ["Plane-wave PAW DFT on slabs in the DFT code, with no zero-point terms. A learned potential proposed the structures, r²SCAN+rVV10 converged them, and any other method is a single point on those. This sort of step hasn't been checked against measurements. Where 17 saddles from the same search were set against experiments, mostly for small molecules on silicon and metals, r²SCAN+rVV10's energy from the gas was off by 0.38 eV on average (70% of their mean size), and too low in 16. RPBE has no dispersion term, so can put a state that dispersion binds, as it does a large adsorbed molecule, far too high. The methods' agreement is therefore also counted without it."], "members": [{"member": "bare GaP(110); Ga", "note": "Its own record lists a doubt.", "r²SCAN+rVV10": 3.33, "HSE06-D3(BJ)": 3.53, "rev-vdW-DF2": 2.55, "RPBE": 1.89}, {"member": "bare GaSb(110); Ga", "r²SCAN+rVV10": 2.22, "HSE06-D3(BJ)": 2.46, "rev-vdW-DF2": 1.57, "RPBE": 0.97}, {"member": "bare InAs(110); In", "r²SCAN+rVV10": 2.71, "HSE06-D3(BJ)": 2.98, "rev-vdW-DF2": 1.94, "RPBE": 1.25}, {"member": "bare InP(110); In", "r²SCAN+rVV10": 2.98, "HSE06-D3(BJ)": 3.28, "rev-vdW-DF2": 2.24, "RPBE": 1.55, "ωB97M-V": 3.12}, {"member": "bare In₀.₅Ga₀.₅As(110); In", "note": "Its own record lists a doubt.", "r²SCAN+rVV10": 2.58, "HSE06-D3(BJ)": 2.86, "rev-vdW-DF2": 1.83, "RPBE": 1.1, "ωB97M-V": 2.72}], "agreement": {"margin": 0.03, "all methods but RPBE": {"on_each_member's_sign": {"agree": 5, "disagree": 0}, "on_each_pair's_order": {"agree": 10, "disagree": 0}}, "all methods": {"on_each_member's_sign": {"agree": 5, "disagree": 0}, "on_each_pair's_order": {"agree": 10, "disagree": 0}}, "HSE06-D3(BJ) against r²SCAN+rVV10": {"on_each_member's_sign": {"agree": 5, "disagree": 0}, "on_each_pair's_order": {"agree": 10, "disagree": 0}, "mean_difference": 0.258, "mean_absolute_difference_as_percent_of_the_mean_size": 9.3, "mean_absolute_difference_in_changes_between_members_as_percent_of_their_mean_size": 9.2}, "rev-vdW-DF2 against r²SCAN+rVV10": {"on_each_member's_sign": {"agree": 5, "disagree": 0}, "on_each_pair's_order": {"agree": 10, "disagree": 0}, "mean_difference": -0.738, "mean_absolute_difference_as_percent_of_the_mean_size": 26.7, "mean_absolute_difference_in_changes_between_members_as_percent_of_their_mean_size": 11.1}, "ωB97M-V against r²SCAN+rVV10": {"on_each_member's_sign": {"agree": 2, "disagree": 0}, "on_each_pair's_order": {"agree": 1, "disagree": 0}, "mean_difference": 0.14, "mean_absolute_difference_as_percent_of_the_mean_size": 5.0, "mean_absolute_difference_in_changes_between_members_as_percent_of_their_mean_size": 0.0}, "RPBE against r²SCAN+rVV10": {"on_each_member's_sign": {"agree": 5, "disagree": 0}, "on_each_pair's_order": {"agree": 10, "disagree": 0}, "mean_difference": -1.41, "mean_absolute_difference_as_percent_of_the_mean_size": 51.1, "mean_absolute_difference_in_changes_between_members_as_percent_of_their_mean_size": 18.7}}}]}